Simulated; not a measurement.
{"formula": "LaFe4Sb12", "space_group": "Im-3", "property": "sound speeds, the Debye temperature, and rough estimates of the thermal conductivity", "method": {"name": "Christoffel's equation for sound, starting from the crystal as relaxed in optB88-vdW", "program": "VASP 6.6.1", "run_in": "optB88-vdW", "by_quantity": ["Debye temperature, longitudinal speed of sound, transverse speed of sound: optB88-vdW, from the elastic constants"], "in_general": "The elastic constants, from strained cells in the ground state's own method, give the speeds and the Debye temperature. Cahill's model gives the conductivity of a glass, and Slack's formula a rough one for the crystal, with no scattering calculated and the anharmonicity guessed from Poisson's ratio. In our test on 51 measured crystals, with r²SCAN's elastic constants, Slack's was typically off by a factor of 2.6, either way. The ground state's own program gives the stresses. Our own scripts fit the elastic constants to them, and apply the published formulas."}, "values": {"longitudinal_sound_speed_of_a_polycrystal_in_km/s": 4.55, "shear_sound_speed_of_a_polycrystal_in_km/s": 2.69, "Debye_mean_of_the_sound_speeds_in_km/s": 2.96, "highest_sound_speed_in_any_direction_in_km/s": 4.92, "lowest_sound_speed_in_any_direction_in_km/s": 2.43, "acoustic_impedance_of_a_polycrystal_in_MRayl": 35.3, "Debye_temperature_from_the_elastic_constants_in_K": 311, "least_lattice_thermal_conductivity_at_300_K_by_Cahill's_model_in_W/(m_K)": 0.64, "lattice_thermal_conductivity_at_300_K_by_Slack's_formula_in_W/(m_K)": null}, "structure": {"cell": {"a": 9.207}, "sites": [["La", "2a", 0, 0, 0], ["Fe", "8c", 0.25, 0.25, 0.25], ["Sb", "24g", 0, 0.1623, 0.335]], "relaxed_in": "optB88-vdW", "starting_structure": "a calculated one from the Materials Project"}, "notes_on_the_results": {"notes": ["Sound, from the elastic constants by VASP's optB88-vdW: in a polycrystal 4.55 km/s lengthwise and 2.69 in shear, from a bulk modulus of 85.8 GPa, a shear modulus of 56.3 GPa and a density of 7.76 g/cm³. Its acoustic impedance is 35.3 MRayl.", "The three waves' speeds in km/s are 4.92, 2.43 and 2.43 along a. Over all directions they range from 2.43 to 4.92.", "Debye temperature: 311 K, from a mean speed of 2.96 km/s, which is over the single crystal's directions and weights the slowest waves most.", "Cahill's model gives 0.64 W/(m K) at 300 K for the conductivity that its lattice would have as a glass, which is roughly the least that it could have.", "In optB88-vdW it is a metal, whose electrons carry and scatter heat, so Slack's estimate is left out."]}, "run_times": {"this_calculation": ["The learned potential PET-OMat, finite-difference Hessian to precondition DFT's relaxation, 3 runs (17 atoms): 10 to 11 s each on 4 vCPUs (AMD EPYC), summing to 32 s.", "VASP, optB88-vdW relaxation in a fixed cell for the elastic constants, 3 runs (17 atoms, 8×8×8 k-mesh, spin-polarised): from 32 min (2 steps) to 5.4 h (5 steps) on 32 vCPUs, summing to 9.0 h.", "Together these used 289 vCPU-hours."]}}